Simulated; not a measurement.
{"formula": "Sr8Ca", "space_group": "I4/mmm", "property": "electric field gradients and quadrupole couplings", "method": {"name": "r²SCAN", "program": "dft", "known_error": "In our tests on 74 crystals, none a known magnet or with a U, 83 quadrupole couplings lay typically 10% from the measured ones, but small ones can be far off, and in four salts with nearly degenerate d orbitals Fe's Mössbauer splittings were mostly 1.6 to 3 times too large."}, "notes": ["The gradients are for atoms at rest. Vzz is the tensor's principal value of largest size. A coupling is the size of eQVzz/h, for the isotope's tabulated quadrupole moment Q (Stone, IAEA, INDC(NDS)-0833, 2021). A site's number counts its element's sites in the structure's order.", "The gradients are those of the magnetic state, whose order, uneven filling of the orbitals or slight distortion can give a site a gradient or an asymmetry that the structure's symmetry forbids. Where it makes a site's atoms differ, the largest is given. An NQR line leaves out the hyperfine field of that order, which would split it."], "caution": "Some of these results are doubtful; see the notes after them.", "structure": {"cell": {"a": 12.89, "c": 6.002}, "sites": [["Sr", "8h", 0.3361, 0.3361, 0], ["Sr", "8i", 0.3306, 0, 0], ["Ca", "2a", 0, 0, 0]], "relaxed_in": "r²SCAN", "starting_structure": "a calculated one from the Alexandria database"}, "values": {"sites": {"Sr1": {"Vzz_1e21_V_per_m2": 0.38, "asymmetry": 0.07, "isotope": "87Sr", "quadrupole_coupling_size_MHz": 2.81, "highest_NQR_line_MHz": 0.469}, "Sr2": {"Vzz_1e21_V_per_m2": 0.23, "asymmetry": 0.39, "isotope": "87Sr", "quadrupole_coupling_size_MHz": 1.73, "highest_NQR_line_MHz": 0.284}, "Ca": {"Vzz_1e21_V_per_m2": 0.07, "asymmetry": 0.0, "Vzz_axis": "along c", "isotope": "43Ca", "quadrupole_coupling_size_MHz": 0.072, "highest_NQR_line_MHz": 0.015}}}, "ground_state": {"method": "r²SCAN", "program": "dft", "energy_above_hull_meV_per_atom": 10, "magnetic_order": "ferromagnetic"}, "notes_on_the_results": {"notes": ["At Sr1 and Sr2, a coarser mesh of k-points may change the gradient by up to a quarter, or by 0.04 × 10²¹ V/m² where it is small.", "The remaining notes are on the crystal's structure and ground state.", "The crystal's relaxation moved far from the starting structure.", "DFT often gives a metal weak moments that the real one lacks, so this one's may not be real."]}, "run_times": {"this_property": ["r²SCAN single point with electric field gradients, 2 runs (9 atoms, spin-polarised): 1.7 min (375 k-points) and 2.4 min (1,029 k-points) on 16 vCPUs (AMD EPYC)."]}}